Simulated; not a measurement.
{"formula": "CdSiN2", "space_group": "Pna2_1", "property": "spontaneous polarisation and its reversal", "method": {"name": "r²SCAN, by the Berry phase along a path from a relaxed non-polar structure, at 0 K", "program": "The DFT code, with our own scripts for that structure, the path, the branch and the barrier", "known_error": "No measurement tests this route's polarisation, but those of 22 ferroelectric phases were typically 28% from the measured ones in our tests."}, "notes": ["The polarisation by this route is the change from the reference, a non-polar structure halfway to the reversed crystal, on the one branch that the Berry phase follows over 7 points of a path from there to the crystal, which are interpolated and not relaxed. It is the charge that this route carries, and one that moves other atoms, or turns whole molecules, can give another size or the opposite sign.", "The reference was relaxed with its symmetry held, and is given with its own axes, origin and order of sites.", "The shifts of the crystal's sites run from the reference to the crystal, and are measured from the mean of the N atoms.", "The reference is the top of the path. Another route could be easier.", "The ideal field comes from the path's steepest slope of the energy against the polarisation, with the whole crystal turning over at once. Real crystals switch at far lower fields, by moving the walls between domains, if they don't break down first.", "Of six far references that were found, DFT was given only the two that a learned potential, PET-OMat, chose after relaxing each itself. No value here is the potential's.", "The remaining notes are on the crystal's structure and ground state.", "The gap in r²SCAN is typically 20 to 30% too narrow, by our tests."], "caution": "Some of these results are doubtful; see the notes after them.", "structure": {"cell": {"a": 5.379, "b": 6.714, "c": 5.25}, "sites": [["Cd", "4a", 0.0756, 0.1241, 0], ["Si", "4a", 0.0628, 0.6248, 0.0036], ["N", "4a", 0.0375, 0.5801, 0.3303], ["N", "4a", 0.1244, 0.1696, 0.4274]], "relaxed_in": "r²SCAN", "starting_structure": "a calculated one from the Alexandria database"}, "values": {"spontaneous_polarisation_μC_per_cm2": null, "switching_barrier_upper_bound_meV_per_atom": 442, "polar_well_depth_upper_bound_meV_per_atom": null, "ideal_switching_field_upper_bound_MV_per_cm": 75.6, "polarisation_by_this_route_μC_per_cm2": 130, "its_components_along_the_axes_μC_per_cm2": {"c": 130}, "quanta_between_branches_μC_per_cm2": {"c": 44.4}, "shifts_along_the_polarisation_Å": {"Cd": 0.64, "Si": 0.65, "N1": -0.25, "N2": 0.25}, "reference_band_gap_eV": 1.1, "reference_energy_above_the_crystal_meV_per_atom": 442, "reference_structure": {"space_group": "Pnma", "cell": {"a": 5.456, "b": 5.086, "c": 7.02}, "sites": [["Cd", "4c", 0.0581, 0.25, 0.1095], ["Si", "4c", 0.057, 0.25, 0.6281], ["N", "4c", 0.3671, 0.25, 0.6758], ["N", "4c", 0.4557, 0.25, 0.0947]]}}, "ground_state": {"method": "r²SCAN", "program": "dft", "energy_above_hull_meV_per_atom": 17, "magnetic_order": "none"}, "notes_on_the_results": {"notes": ["The polarisation is given as this route's and not as the crystal's, since the route breaks covalent bonds of N and Si, and so doesn't show that a field could reverse the crystal.", "The path has a gap at every point that was calculated.", "Another reference, in space group Pnma, lies 312 meV per atom above the crystal. It gives no polarisation, since it has no gap, or one under 0.15 eV, in r²SCAN (whose gaps are usually too narrow).", "The reference lies so high that it says little of how firmly the crystal is polar, and no depth is given for the polar well.", "The search went on to far references, which take a large shear, or a shift of over 1.2 Å for some atom or 0.56 Å as a root mean square. Their paths' values are printed only for comparison, since a real crystal may well not switch by so long a route.", "A far one, in space group C222_1, lies 185 meV per atom above the crystal. Its unrelaxed path's barrier is 499 meV per atom, and it carries 69.6 μC/cm².", "A far one, in space group Cmce, lies 152 meV per atom above the crystal. It gives no firm polarisation, since on the way to it the gap closes, or falls under 0.15 eV, in r²SCAN (whose gaps are usually too narrow). Followed across the little gap that is left, its path gives a polarisation of 3.0 μC/cm² along −c and a barrier of at most 932 meV per atom, which are too unsure to be given as values.", "The remaining notes are on the crystal's structure and ground state.", "Learned potentials relaxed some other structures of this formula and put them higher, and DFT didn't calculate them, so one may still be lower."]}, "run_times": {"this_property": ["r²SCAN relaxation, 6 runs (16 atoms): from 11 s (48 k-points, 2 steps) to 64 s (48 k-points, 14 steps) on 4 vCPUs (AMD EPYC), summing to 2.6 min.", "r²SCAN relaxation (16 atoms, 200 k-points, 6 steps): 16 s on 16 vCPUs (AMD EPYC).", "r²SCAN single point, 3 runs (16 atoms): from 18 s to 34 s (both of those: 200 k-points) on 4 vCPUs (AMD EPYC), summing to 76 s.", "r²SCAN single point (16 atoms, 480 k-points): 11 s on 16 vCPUs (AMD EPYC).", "r²SCAN single point with band energies, 3 runs (16 atoms): from 8 s (54 k-points, bands at 80 k-points) to 18 s (48 k-points, bands at 77 k-points) on 16 vCPUs (AMD EPYC), summing to 37 s.", "r²SCAN single point with band energies, 4 runs (16 atoms): from 9 s (54 k-points, bands at 5 k-points) to 13 s (48 k-points, bands at 35 k-points) on 4 vCPUs (AMD EPYC), summing to 41 s.", "r²SCAN single point with Berry-phase polarisation, 10 runs (16 atoms): from 56 s (252 k-points) to 2.7 min (336 k-points) on 4 vCPUs (AMD EPYC), summing to 17 min.", "r²SCAN single point with Berry-phase polarisation, 17 runs (16 atoms, 252 k-points): 30 to 54 s each on 16 vCPUs (AMD EPYC), summing to 11 min.", "The learned potential PET-OMat, screening of polarisation-switching paths (16 atoms, 6 paths): 37 s on 4 vCPUs (Intel Xeon).", "Together these used 4.7 vCPU-hours."]}}